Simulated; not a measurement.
{"formula": "Rb2PbCr2O8", "space_group": "R-3m", "property": "infrared spectrum", "method": {"name": "r²SCAN, from the harmonic vibrations at Γ and the Born charges", "program": "dft", "known_error": "In our tests of r²SCAN on 200 measured infrared and Raman lines of 41 crystals, half of the frequencies were within 1.6% and nine in ten within 7%, soft ones worst, but no intensity was compared with a measurement."}, "notes": ["By symmetry, the optical modes are 5A1g + 6Eg, seen in Raman spectra alone; 5A2u + 6Eu, seen in infrared spectra alone; and A1u + A2g, seen in neither.", "Only a few kinds of bond are examined in naming a mode's motion, so it may also stretch others.", "The lines are at their harmonic, transverse frequencies, and a negative one is imaginary. Stability away from Γ wasn't calculated. Intensities are areas, averaged over directions and for a mole of the formula as it's written. A relative one has the largest as 100, and is null where symmetry forbids the line. Brackets give the direction of the field that is absorbed. Only the main shares of the kinetic energy are given.", "The values leave out spin–orbit coupling.", "The remaining notes are on the crystal's structure and ground state.", "In a chromate or an alkali metal's vanadate, the gap in r²SCAN can be too wide, as four were by 15 to 23% in our tests.", "With spin–orbit coupling a gap in r²SCAN is usually too narrow, so it needn't be nearer the real one than the gap without."], "caution": "Some of these results are doubtful; see the notes after them.", "values": {"infrared_active_lines": 11, "strongest_line_cm-1": null, "as_calculated_for_the_unstable_structure": {"strongest_line_cm-1": 870, "its_intensity_km_per_mol": 4935, "total_intensity_km_per_mol": 6947, "highest_polar_longitudinal_frequency_cm-1": 1002, "lines": [{"frequency_cm-1": -39, "symmetry": "Eu (⊥ c)", "relative_intensity": 0, "raman_active": false, "kinetic_energy": "O 65%, Pb 28%"}, {"frequency_cm-1": 72, "symmetry": "Eu (⊥ c)", "relative_intensity": 0, "raman_active": false, "kinetic_energy": "Rb 48%, Pb 29%, O 23%"}, {"frequency_cm-1": 77, "symmetry": "A2u (∥ c)", "relative_intensity": 1, "raman_active": false, "kinetic_energy": "Pb 64%, O 16%"}, {"frequency_cm-1": 87, "symmetry": "Eg", "relative_intensity": null, "raman_active": true, "kinetic_energy": "Rb 71%, O 17%"}, {"frequency_cm-1": 96, "symmetry": "Eg", "relative_intensity": null, "raman_active": true, "kinetic_energy": "O 66%, Rb 20%"}, {"frequency_cm-1": 101, "symmetry": "A1g", "relative_intensity": null, "raman_active": true, "kinetic_energy": "Rb 86%"}, {"frequency_cm-1": 105, "symmetry": "Eu (⊥ c)", "relative_intensity": 16, "raman_active": false, "kinetic_energy": "O 50%, Rb 22%, Cr 19%"}, {"frequency_cm-1": 126, "symmetry": "Eg", "relative_intensity": null, "raman_active": true, "kinetic_energy": "O 73%, Cr 19%"}, {"frequency_cm-1": 127, "symmetry": "A1u", "relative_intensity": null, "raman_active": false, "kinetic_energy": "O 100%", "motion": "turns CrO₄ groups"}, {"frequency_cm-1": 128, "symmetry": "A2g", "relative_intensity": null, "raman_active": false, "kinetic_energy": "O 100%", "motion": "turns CrO₄ groups"}, {"frequency_cm-1": 134, "symmetry": "A2u (∥ c)", "relative_intensity": 4, "raman_active": false, "kinetic_energy": "Rb 66%, O 19%"}, {"frequency_cm-1": 153, "symmetry": "A1g", "relative_intensity": null, "raman_active": true, "kinetic_energy": "O 43%, Cr 43%", "motion": "shifts CrO₄ groups"}, {"frequency_cm-1": 353, "symmetry": "Eu (⊥ c)", "relative_intensity": 1, "raman_active": false, "kinetic_energy": "O 100%", "motion": "bends CrO₄ groups"}, {"frequency_cm-1": 354, "symmetry": "Eg", "relative_intensity": null, "raman_active": true, "kinetic_energy": "O 100%", "motion": "bends CrO₄ groups"}, {"frequency_cm-1": 387, "symmetry": "Eu (⊥ c)", "relative_intensity": 0, "raman_active": false, "kinetic_energy": "O 77%, Cr 23%", "motion": "bends CrO₄ groups"}, {"frequency_cm-1": 390, "symmetry": "A2u (∥ c)", "relative_intensity": 2, "raman_active": false, "kinetic_energy": "O 76%, Cr 24%", "motion": "bends CrO₄ groups"}, {"frequency_cm-1": 407, "symmetry": "Eg", "relative_intensity": null, "raman_active": true, "kinetic_energy": "O 80%, Cr 20%", "motion": "bends CrO₄ groups"}, {"frequency_cm-1": 418, "symmetry": "A1g", "relative_intensity": null, "raman_active": true, "kinetic_energy": "O 84%, Cr 16%", "motion": "bends CrO₄ groups"}, {"frequency_cm-1": 870, "symmetry": "Eu (⊥ c)", "relative_intensity": 100, "raman_active": false, "kinetic_energy": "O 64%, Cr 36%", "motion": "stretches Cr–O antisymmetrically"}, {"frequency_cm-1": 880, "symmetry": "Eg", "relative_intensity": null, "raman_active": true, "kinetic_energy": "O 65%, Cr 35%", "motion": "stretches Cr–O antisymmetrically"}, {"frequency_cm-1": 886, "symmetry": "A2u (∥ c)", "relative_intensity": 4, "raman_active": false, "kinetic_energy": "O 92%", "motion": "stretches Cr–O"}, {"frequency_cm-1": 900, "symmetry": "A1g", "relative_intensity": null, "raman_active": true, "kinetic_energy": "O 96%", "motion": "stretches Cr–O"}, {"frequency_cm-1": 974, "symmetry": "A1g", "relative_intensity": null, "raman_active": true, "kinetic_energy": "O 71%, Cr 29%", "motion": "stretches Cr–O antisymmetrically"}, {"frequency_cm-1": 975, "symmetry": "A2u (∥ c)", "relative_intensity": 12, "raman_active": false, "kinetic_energy": "O 76%, Cr 24%", "motion": "stretches Cr–O antisymmetrically"}]}}, "structure": {"cell": {"a": 5.766, "c": 21.778}, "sites": [["Rb", "6c", 0, 0, 0.1979], ["Pb", "3a", 0, 0, 0], ["Cr", "6c", 0, 0, 0.3969], ["O", "6c", 0, 0, 0.3228], ["O", "18h", 0.1566, 0.8434, 0.5786]], "relaxed_in": "r²SCAN", "starting_structure": "a calculated one from the Materials Cloud three-dimensional crystals database, as copied in the data set Massive Atomic Diversity"}, "ground_state": {"method": "r²SCAN", "program": "dft", "energy_above_hull_meV_per_atom": 0, "magnetic_order": "none"}, "notes_on_the_results": {"notes": ["No line or strength counts as a value, since the structure is unstable.", "The Born charges, as means over directions and each element's atoms, are 1.42 for Rb, 3.25 for Pb, 3.07 for Cr and −1.53 for O. A line's dipole needn't follow from the mean Born charges, since their principal values run from 2.51 to 3.62 for Pb, from 1.99 to 3.61 for Cr and from −3.51 to −0.46 for O.", "An imaginary frequency means that in r²SCAN the crystal would distort along that vibration. Moving the atoms along the vibration at 39i cm⁻¹ would lower the space group to Cm or C2, or further, depending on how its components are combined."]}, "run_times": {"this_property": ["r²SCAN DFPT Γ-point phonons, permittivity and Born charges with their ground state (13 atoms, 108 k-points, further k-points of its own for the field's response): 32 s on 16 vCPUs (AMD EPYC)."]}}